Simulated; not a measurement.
{"material": "amorphous Al₈₀Hf₂₀ oxynitride with 8% N", "family": "amorphous high-κ oxides", "design": {"base": "Al", "second": "Hf", "second_percent": 20, "third": null, "third_percent": 0, "fourth": null, "fourth_percent": 0, "nitrogen": 8}, "nominal_atomic_percent": {"Al": 31.52, "Hf": 7.88, "N": 4.85, "O": 55.76}, "method": "One cell of this glass, which learned potentials quenched from the melt and DFT then relaxed. One cell's values scatter about the glass's. Springs kept the hot anions from pairing. So fast a quench leaves more disorder than a real glass has, and the composition may really crystallise or unmix. VASP then calculated the cells in r²SCAN+rVV10 at one k-point, without spin. A cell counts as relaxed if no force is over 0.15 eV/Å. A learned potential proposes how the ions follow a strain or a field, and directions in which it slides are pinned. That can leave one cell's modulus a fifth too high. The moduli are Voigt's averages, an upper bound. Neighbours are counted within 1.32 times the cation's usual distance to its three nearest anions, and their means are over the cations. The mean bond length averages each kind of bond's median. The formation energy is from the elements' crystals and molecules, whose runs had their own cutoff and k-meshes, with no correction. The electrons' responses are plain r²SCAN's. The spectrum is of independent electrons on a finer mesh, with the empty bands raised by HSE06's shift. Tauc's line is fitted where α is 30,000 to 200,000 per cm, and no gap is given where it ends well below the cells' lowest transitions. The index is at 633 nm, from ε∞ in a finite field, with that spectrum's dispersion.", "check_against_measurements": {"summary": "Against measurements on dense films and bulk glasses of oxides and oxynitrides, this method's mean error, and its root-mean-square error in a change, were: density 1% low and 5% (45 cases); Young's modulus 18% low and 21% (29 cases); index 1% high and 3% (34 cases); dielectric constant κ 3% low and 37% (76 cases); Tauc gap 13% low and 23% (31 cases, and 1 with no value). Over amorphous materials of all sorts, they were 1% high and 2% for 50 bond lengths, and 1% high and 13% for 53 coordination numbers. No formation energy or thermal conductivity was compared.", "properties": {"density": {"bar": "met", "least_change_taken_as_resolved": "12%"}, "Young's modulus": {"bar": "missed, with an error in a change of 21% (23% among films), against a bar of 11% and 64% for predicting no change", "least_change_taken_as_resolved": "26%"}, "refractive index": {"bar": "missed, with an error in a change of 4.1% among films, against a bar of 3.5% and 19% for predicting no change", "least_change_taken_as_resolved": "7%"}, "dielectric constant κ": {"bar": "missed, with an error in a change of 37% (45% among films), against a bar of 15% and 90% for predicting no change", "least_change_taken_as_resolved": "57%"}, "Tauc gap": {"bar": "missed, with an error in a change of 23%, against a bar of 9% and 39% for predicting no change", "least_change_taken_as_resolved": "26%"}, "mean bond length": {"bar": "missed, with an error in a change of 2.7% among films, against a bar of 2% and 22% for predicting no change", "least_change_taken_as_resolved": "4%"}, "mean coordination number": {"bar": "missed, with an error in a change of 13% (15% among films), against a bar of 10% and 69% for predicting no change", "least_change_taken_as_resolved": "17%"}}}, "atoms_in_the_cell": {"Al": 33, "Hf": 8, "N": 5, "O": 58}, "density_g_per_cm3": 4.813, "youngs_modulus_gpa": 170.854, "mean_coordination": 4.854, "mean_bond_length_angstrom": 1.886, "formation_energy_ev_per_atom": -3.154, "static_dielectric_constant": 10.101, "refractive_index": 1.828, "tauc_gap_ev": 5.26, "bulk_modulus_gpa": 134.416, "shear_modulus_gpa": 66.317, "electronic_dielectric_constant": 3.272, "hse06_gap_between_levels_at_gamma_ev": 4.595, "failures": [], "structure_from_the_learned_potential": {"cubic_cell_side_angstrom": 10.474, "positions_angstrom": {"Al": [[9.726, 1.847, 5.014], [6.171, 9.598, 0.808], [2.339, 1.718, 4.095], [6.121, 8.64, 3.49], [3.464, 8.483, 0.664], [4.19, 7.334, 5.603], [0.948, 8.706, 1.748], [8.775, 4.124, 3.43], [1.644, 3.812, 8.898], [8.243, 3.234, 9.626], [9.252, 7.637, 5.256], [10.235, 0.321, 2.956], [3.273, 0.656, 1.368], [3.681, 6.478, 2.766], [5.635, 0.813, 5.835], [7.785, 9.942, 5.133], [7.446, 4.595, 1.234], [3.509, 3.683, 2.183], [7.115, 7.237, 9.874], [2.877, 10.207, 6.605], [4.991, 8.988, 8.26], [5.204, 2.556, 0.172], [8.938, 0.315, 0.51], [3.159, 6.641, 8.552], [1.789, 9.265, 9.301], [5.281, 4.255, 7.903], [1.483, 6.437, 5.952], [0.624, 2.825, 1.424], [6.677, 6.494, 6.744], [4.786, 5.532, 0.15], [1.327, 1.788, 7.23], [2.665, 9.226, 3.739], [4.065, 1.52, 8.554]], "Hf": [[0.91, 5.698, 3.299], [8.705, 7.557, 2.178], [0.03, 5.873, 10.185], [9.222, 4.583, 6.799], [4.745, 4.081, 4.895], [9.462, 7.999, 8.08], [8.709, 0.873, 7.884], [6.523, 1.462, 2.885]], "N": [[4.536, 0.193, 7.321], [7.244, 0.472, 1.263], [3.442, 8.366, 9.15], [1.979, 9.755, 0.598], [6.12, 10.291, 4.309]], "O": [[4.63, 5.662, 8.864], [8.884, 4.575, 0.118], [8.889, 1.622, 9.771], [2.519, 6.388, 4.436], [8.783, 9.079, 6.353], [3.16, 0.381, 3.268], [4.662, 7.738, 3.819], [0.585, 1.7, 3.918], [2.55, 7.995, 2.428], [10.088, 1.368, 1.516], [0.918, 9.547, 3.406], [6.864, 4.845, 7.438], [1.917, 5.544, 9.164], [3.031, 8.917, 5.444], [7.262, 0.639, 6.555], [4.136, 3.966, 0.473], [0.618, 7.902, 9.293], [6.492, 5.86, 0.334], [2.499, 2.32, 8.507], [5.399, 5.933, 5.527], [2.356, 1.264, 5.839], [6.777, 8.253, 1.852], [2.293, 2.278, 1.718], [8.308, 6.265, 5.888], [4.547, 9.668, 1.437], [9.062, 9.776, 9.133], [8.734, 7.282, 0.092], [2.955, 6.663, 6.841], [9.646, 9.419, 1.671], [5.319, 2.722, 8.765], [7.538, 3.233, 2.616], [10.058, 7.227, 3.748], [8.184, 5.61, 2.596], [10.387, 4.02, 2.654], [7.542, 7.286, 8.184], [4.121, 6.867, 1.0], [4.717, 4.962, 2.969], [0.331, 6.918, 1.49], [9.758, 5.842, 8.296], [0.616, 3.486, 7.464], [5.428, 7.972, 6.849], [6.131, 8.778, 9.703], [4.075, 3.867, 6.709], [8.47, 2.991, 7.879], [8.913, 3.391, 5.034], [10.182, 1.222, 6.588], [0.242, 7.606, 6.409], [6.806, 3.283, 0.171], [4.181, 1.098, 10.266], [7.852, 8.325, 4.13], [8.826, 0.584, 4.126], [0.739, 3.784, 10.41], [0.382, 5.18, 5.33], [1.644, 10.371, 7.899], [4.886, 2.141, 1.998], [2.39, 5.165, 2.119], [3.105, 3.27, 3.979], [5.755, 2.357, 4.913]]}}, "structure_relaxed_by_dft": {"cubic_cell_side_angstrom": 10.459, "positions_angstrom": {"Al": [[9.701, 1.848, 5.017], [6.154, 9.587, 0.807], [2.327, 1.717, 4.086], [6.114, 8.624, 3.482], [3.453, 8.471, 0.658], [4.172, 7.312, 5.58], [0.943, 8.693, 1.746], [8.769, 4.129, 3.439], [1.64, 3.802, 8.879], [8.245, 3.23, 9.633], [9.254, 7.639, 5.247], [10.21, 0.323, 2.954], [3.271, 0.656, 1.37], [3.686, 6.464, 2.749], [5.621, 0.817, 5.829], [7.768, 9.931, 5.13], [7.432, 4.596, 1.248], [3.511, 3.669, 2.172], [7.107, 7.231, 9.865], [2.863, 10.186, 6.596], [4.982, 8.974, 8.244], [5.21, 2.542, 0.177], [8.928, 0.311, 0.504], [3.16, 6.628, 8.542], [1.774, 9.251, 9.288], [5.289, 4.242, 7.881], [1.484, 6.417, 5.942], [0.619, 2.827, 1.423], [6.666, 6.496, 6.725], [4.784, 5.519, 0.144], [1.317, 1.786, 7.215], [2.656, 9.211, 3.73], [4.06, 1.518, 8.543]], "Hf": [[0.921, 5.696, 3.288], [8.695, 7.552, 2.176], [0.034, 5.857, 10.178], [9.179, 4.584, 6.799], [4.737, 4.076, 4.881], [9.449, 7.978, 8.076], [8.689, 0.878, 7.881], [6.523, 1.462, 2.892]], "N": [[4.53, 0.185, 7.316], [7.226, 0.478, 1.262], [3.436, 8.356, 9.134], [1.978, 9.744, 0.597], [6.097, 10.268, 4.312]], "O": [[4.642, 5.654, 8.84], [8.876, 4.575, 0.137], [8.885, 1.621, 9.768], [2.548, 6.356, 4.435], [8.774, 9.073, 6.345], [3.149, 0.382, 3.261], [4.66, 7.717, 3.806], [0.574, 1.699, 3.919], [2.539, 7.974, 2.429], [10.076, 1.369, 1.516], [0.911, 9.541, 3.403], [6.871, 4.832, 7.399], [1.924, 5.53, 9.158], [3.024, 8.897, 5.432], [7.247, 0.648, 6.543], [4.135, 3.952, 0.463], [0.617, 7.882, 9.286], [6.485, 5.858, 0.345], [2.491, 2.31, 8.495], [5.394, 5.92, 5.511], [2.355, 1.259, 5.827], [6.766, 8.239, 1.842], [2.286, 2.275, 1.716], [8.297, 6.276, 5.876], [4.535, 9.65, 1.44], [9.054, 9.766, 9.133], [8.726, 7.274, 0.086], [2.952, 6.649, 6.833], [9.625, 9.41, 1.672], [5.325, 2.713, 8.752], [7.536, 3.227, 2.627], [10.062, 7.238, 3.738], [8.173, 5.607, 2.607], [10.375, 4.02, 2.646], [7.525, 7.269, 8.172], [4.11, 6.858, 0.984], [4.725, 4.949, 2.946], [0.329, 6.912, 1.488], [9.739, 5.833, 8.293], [0.606, 3.485, 7.447], [5.416, 7.955, 6.834], [6.124, 8.776, 9.682], [4.074, 3.846, 6.698], [8.46, 2.986, 7.883], [8.888, 3.392, 5.04], [10.162, 1.217, 6.583], [0.246, 7.585, 6.407], [6.802, 3.284, 0.185], [4.176, 1.097, 10.256], [7.85, 8.324, 4.116], [8.79, 0.6, 4.115], [0.73, 3.767, 10.386], [0.378, 5.179, 5.303], [1.632, 10.358, 7.886], [4.874, 2.138, 2.002], [2.394, 5.155, 2.103], [3.099, 3.268, 3.971], [5.76, 2.356, 4.898]]}}, "run_times": ["melt and quench on the learned potential PET-MAD-S 1.6 (with VASP's single points, to correct its pressure), 6 runs (99 to 104 atoms): 5,919 to 6,550 s each on 4 vCPUs (AMD EPYC).", "r²SCAN+rVV10 relaxation in VASP, 6 runs (99 to 104 atoms): 188 to 451 s each on 16 vCPUs (AMD EPYC, Intel Xeon).", "r²SCAN response to a field in VASP, 4 runs (99 to 104 atoms): 1,017 to 1,227 s each on 16 vCPUs (AMD EPYC).", "r²SCAN+rVV10 force constants in VASP, 4 runs (99 to 104 atoms): 610 to 734 s each on 16 vCPUs (AMD EPYC, Intel Xeon).", "r²SCAN+rVV10 elastic constants in VASP, 6 runs (99 to 104 atoms): 638 to 1,518 s each on 16 vCPUs (AMD EPYC, Intel Xeon).", "HSE06 levels in VASP, 4 runs (99 to 104 atoms): 127 to 190 s each on 16 vCPUs (AMD EPYC, Intel Xeon).", "r²SCAN optical spectrum in VASP, 4 runs (99 to 104 atoms): 456 to 903 s each on 16 vCPUs (AMD EPYC, Intel Xeon)."]}